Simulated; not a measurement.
{"step": "AlH(CH3)Cl* → Al(CH3)Cl* + H*", "face": "γ-TiAl(110)", "about": "Part of a network of reactions for the thermal atomic layer deposition of TiAl on itself. The slab was cut from the crystal at rev-vdW-DF2's lattice (a = 2.808, c = 4.064 Å), and is 8.4 Å thick, with its lowest 57% of atoms held and Al outermost. Its indices are those of the usual four-atom cell, whose a is √2 times that one. In rev-vdW-DF2 it had the lowest surface energy, by only 1 to 3%, of 8 endings of 5 low-index faces that aren't polar, each in its smallest cell, at chemical potentials midway between those of the film's equilibria with its two neighbouring solids. In rev-vdW-DF2's tests of this slab with Cl, CO and an adatom, a finer k-mesh than the energies' moved an energy of adsorption by up to 0.02 eV (1.3%), a wider cell (where the site was the same) by 0.02 eV (1.4%), and more held layers by 0.09 eV (6.0%), where the percentages are of those energies' mean size. The film is taken to be this form of the crystal, though it may grow in another, or be amorphous. The clean slab has no moment in rev-vdW-DF2, but r²SCAN+rVV10 has a magnetic state that is 5 meV an atom lower, which isn't used.", "method": "Plane-wave PAW DFT in our DFT code. rev-vdW-DF2 made the structures and vibrations, from starts that learned potentials proposed, and r²SCAN+rVV10, optB88-vdW and RPBE are single points on those structures. optB88-vdW is close kin to rev-vdW-DF2, so their agreement shows little, and RPBE has no dispersion, so it binds large fragments too weakly. A star marks what is adsorbed. Each fragment is alone in its cell on a clean face, where a film that grows is crowded and rough. Energies are electronic, with no zero-point energy unless they say so. The slab is Al48Ti36, with its lowest 48 atoms held, in a cell of 1.37 nm² by 25 Å, with a dipole correction. Its k-mesh is 2×2 shifted for structures and 3×3 for energies, which are extrapolated from a Gaussian smearing of 0.2 eV. Each energy had a search for lower electronic states. rev-vdW-DF2's also tested for a magnet, and the other methods have spin only where it found one. Wavenumbers are with the slab held still, so by the reduced mass the stretch of a bond to one of its atoms is too low, by up to about half where that atom is much the lighter. Reactants and products are each at their lowest found, and apart, from runs that aren't among those timed here. Free molecules and solids were relaxed in rev-vdW-DF2 too, in cells and meshes of their own, and each method has one cutoff for them and the slab. Atoms count as bonded within 1.22 times the sum of their covalent radii plus 0.1 Å, and hollows of different stacking aren't told apart.", "search": "The learned potential PET-MAD began 18 scans and 40 guesses with the bonds half made, and refined the lowest, which it also tried at 24 other places. Another learned potential climbed from 32 copies of the lowest tops. DFT tried 4 of the lowest paths, and a lower one may exist. Moves between sites and conformers are taken to be faster than the step. One calculator jumped between all these structures, which is the likely cause of any warning on its trajectory's energy.", "known_errors": ["Against 15 barriers of small molecules on Ru, Rh, Ir and NiAl, derived from measurements (three are those of functionals that match molecular beams, one of them RPBE), the mean absolute error was 0.41 eV (46% of the mean size) in rev-vdW-DF2, 0.50 (55%) in r²SCAN+rVV10, 0.35 (39%) in optB88-vdW and 0.16 (18%) in RPBE. On average rev-vdW-DF2 put the 7 from the gas 0.56 eV (77%) too low, the 5 splittings on the surface 0.29 eV (31%) too low and the 3 recombinations 0.28 eV (22%) too high. In rev-vdW-DF2, 29 differences between them of over 0.2 eV (0.87 on average) were 58% off, and 86% had the right sign. So rev-vdW-DF2 missed our pass mark (0.2 eV and 25%, with differences under 50% off and 85% right in sign). RPBE met it. Trends between faces are barely tested. No measured case had a halogen, a precursor or a large ligand, or was on Mo or a silicide.", "In all 26 whole reactions that were checked against tabulated enthalpies (of metal halides, carbonyls and RuO₄), all four methods put the way from the gaseous precursor to the film too far uphill, by a mean 1.6 to 1.9 eV a molecule (47% to 57% of the mean size). Their spread doesn't show this error, and how it's shared among the steps is unknown.", "A random 162 steps were searched again on PET-MAD alone, about three times as hard and from another seed. In rev-vdW-DF2 its top was over 0.1 eV lower (about 14% of a typical barrier) in 24, and that much higher in 11. Only 10 of the lower ones were converged saddles that lead to the products, and those were at most 0.5 eV lower.", "As a test of the program alone, VASP made r²SCAN+rVV10 single points on the same structures for 1099 steps of smaller fragments without spin. Its barriers differed from our DFT code's by a mean 0.004 eV (0.6% of their mean size), and by at most 0.03."], "outcome": "The top is a saddle that was converged on DFT's forces, with a negative curvature along its mode. DFT relaxations from its two sides gave the structures before and after it. Those could stop at 0.05 eV/Å, so either may be a shelf and no true minimum.", "top_above_the_reactants_eV": {"rev-vdW-DF2": 0.03, "r²SCAN+rVV10": 0.05, "optB88-vdW": 0.08, "RPBE": 0.12, "range": "0.09 eV, of values near zero (0.05 eV without RPBE)"}, "top_above_the_free_molecule_eV": {"rev-vdW-DF2": -1.76, "r²SCAN+rVV10": -1.95, "optB88-vdW": -1.69, "RPBE": -1.07, "range": "0.88 eV, 54% of their mean size (0.26 eV without RPBE)", "signs": "agree"}, "reaction_energy_eV": {"rev-vdW-DF2": -0.5, "r²SCAN+rVV10": -0.53, "optB88-vdW": -0.44, "RPBE": -0.42, "range": "0.11 eV, 23% of their mean size (0.09 eV without RPBE)", "signs": "agree"}, "rates": {"about": "By transition-state theory, at kT/h over the highest in free energy of the top and the two sides, with no tunnelling, diffusion or count of equivalent paths. Where two fragments meet, a constant is per site, and is to be multiplied by both coverages. The adsorbate's atoms vibrate harmonically on a rigid slab, with imaginary modes and those under 50 cm⁻¹ raised to that, which understates the entropy of what is loosely bound.", "°C": [200, 300, 400], "forward": {"rev-vdW-DF2_zero_point_change_to_the_top_eV": -0.07, "rev-vdW-DF2_prefactor_over_the_top_at_300_°C_per_s": "1.4e+13", "log10_rate_constant_per_s": {"rev-vdW-DF2": [13.0, 13.1, 13.1], "r²SCAN+rVV10": [13.0, 13.1, 13.1], "optB88-vdW": [12.9, 13.0, 13.1], "RPBE": [12.5, 12.7, 12.8], "range": [0.5, 0.4, 0.3], "range_without_RPBE": [0.1, 0.1, 0.0]}}, "backward": {"rev-vdW-DF2_zero_point_change_to_the_top_eV": -0.06, "rev-vdW-DF2_prefactor_over_the_top_at_300_°C_per_s": "8.4e+12", "log10_rate_constant_per_s": {"rev-vdW-DF2": [7.3, 8.4, 9.1], "r²SCAN+rVV10": [7.1, 8.1, 8.9], "optB88-vdW": [7.9, 8.8, 9.5], "RPBE": [7.8, 8.7, 9.4], "range": [0.8, 0.7, 0.6], "range_without_RPBE": [0.8, 0.7, 0.6]}}, "from_the_gas": {"about": "Of an ideal gas that is trapped at every collision, and then either leaves or takes this step, on 15 sites a nm².", "collisions_per_site_and_s_at_10_Pa": [9100.0, 8300.0, 7600.0], "log10_chance_per_collision": {"rev-vdW-DF2": [0.0, 0.0, 0.0], "r²SCAN+rVV10": [0.0, 0.0, 0.0], "optB88-vdW": [0.0, 0.0, 0.0], "RPBE": [0.0, 0.0, 0.0], "range": [0.0, 0.0, 0.0], "range_without_RPBE": [0.0, 0.0, 0.0]}}}, "in_rev-vdW-DF2": {"apart": {"AlH(CH3)Cl*": "Al to 4 Al and 1 Ti; Cl to 1 Al; H to 1 Al", "Al(CH3)Cl*": "Al to 4 Al and 1 Ti; Cl to 1 Al", "H*": "H to 1 Al and 2 Ti"}, "along_the_path": {"before": {"eV_against_the_top_on_the_structures_mesh": -0.02, "parting_Al1–H7_Å": 1.88, "bonded": "Al to 2 Al and 2 Ti; Cl to 1 Al; H to 1 Ti"}, "top": {"eV_against_the_top_on_the_structures_mesh": 0.0, "parting_Al1–H7_Å": 2.04, "bonded": "Al to 2 Al and 2 Ti; Cl to 1 Al; H to 1 Al and 1 Ti"}, "after": {"eV_against_the_top_on_the_structures_mesh": -0.54, "parting_Al1–H7_Å": 4.42, "bonded": "Al to 4 Al and 1 Ti; Cl to 1 Al; H to 1 Al and 2 Ti"}}, "at_the_top": {"bonds_to_the_slab_Å": {"Al1–Ti(s)": [2.69, 3.16], "Al1–Al(s)": [2.71, 2.73], "Cl6–Al(s)": [2.37], "H7–Ti(s)": [1.9], "H7–Al(s)": [1.93]}, "own_bonds_Å": {"Al1–C2": 1.98, "C2–H3": 1.1, "C2–H4": 1.1, "C2–H5": 1.1, "Al1–Cl6": 2.4}, "bader_charge_e": -1.15, "bader_charges_e": {"Al1": 1.24, "C2": -0.71, "H3": -0.01, "H4": 0.01, "H5": 0.01, "Cl6": -0.88, "H7": -0.8}, "work_function_eV": {"clean": 4.29, "with_it": 4.37}, "d_band_centre_of_the_bonded_atoms_when_clean_eV": 1.13, "largest_move_of_a_slab_atom_Å": 0.36, "wavenumbers_cm-1": "304i 46 60 80 109 148 166 184 221 295 607 613 648 674 1174 1227 1388 1394 2918 2992 3008", "structure_Å": "Al1 0.00 0.00 1.40; C2 1.05 0.11 3.07; H3 2.14 0.08 2.93; H4 0.77 -0.72 3.74; H5 0.80 1.05 3.59; Cl6 -2.13 -0.26 2.48; H7 -0.46 1.78 0.51; Ti(s) -0.14 0.90 -1.13; Ti(s) -0.06 -1.82 -1.18; Al(s) -2.36 -0.55 0.14; Al(s) 2.23 -0.48 -0.06; Al(s) -2.22 2.35 -0.01"}}, "notes": ["No barrier was sought between the gas and its adsorbed state."], "run_times": ["a search for a fragment's poses with the learned potential PET-MAD (91 atoms): 792 s on 16 vCPUs (Intel Xeon).", "a search for a step's saddles with the learned potential PET-MAD (91 atoms): 953 s on 16 vCPUs (AMD EPYC).", "rev-vdW-DF2 search for a saddle and its ends in our DFT code, with the learned potential PET-MAD choosing the steps, 2 runs (91 atoms): 983 to 1,394 s each on 16 vCPUs (AMD EPYC, Intel Xeon).", "rev-vdW-DF2 relaxation of a slab in our DFT code (84 atoms): 24 s on 16 vCPUs (AMD EPYC).", "rev-vdW-DF2 single point on a slab in our DFT code, with a search for lower electronic states, 3 runs (84 to 91 atoms): 22 to 1,039 s each on 16 vCPUs (AMD EPYC, Intel Xeon).", "r²SCAN+rVV10 single point on a slab in our DFT code, with a search for lower electronic states, 2 runs (84 to 91 atoms): 85 to 291 s each on 16 vCPUs (AMD EPYC, Intel Xeon).", "optB88-vdW single point on a slab in our DFT code, with a search for lower electronic states, 2 runs (84 to 91 atoms): 35 to 49 s each on 16 vCPUs (AMD EPYC).", "RPBE single point on a slab in our DFT code, with a search for lower electronic states, 2 runs (84 to 91 atoms): 26 to 62 s each on 16 vCPUs (AMD EPYC).", "searches for saddles and their ends with a learned potential, and not DFT (91 atoms): 14 s on one shared H100.", "rev-vdW-DF2 force constants of an adsorbate by finite differences in our DFT code, 2 runs (91 atoms): 227 to 1,384 s each on 16 vCPUs (AMD EPYC, Intel Xeon)."]}